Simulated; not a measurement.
{"formula": "Tl2TiW3O12", "space_group": "C2", "property": "spin–orbit splittings at the band edges", "method": {"name": "r²SCAN with spin–orbit coupling", "program": "dft", "known_error": "In our tests on 11 semiconductors with no atom heavier than tellurium, r²SCAN's split-off energies were typically 5% under the measured ones (in Carrier and Wei, arXiv:cond-mat/0403409), while its gaps are usually too narrow, and its spin splittings have had only one test against measurement (Sakano et al., arXiv:1205.3005)."}, "notes": ["The bands, and so the gap, were made self-consistent with spin–orbit coupling, with no atom moved.", "The ground state's gap with the coupling is from another run, whose band edges were sought in another way.", "Coordinates of k are in the reciprocal axes of the conventional cell.", "The remaining notes are on the crystal's structure and ground state.", "In a wide-gap oxide of Ti, V, Nb, Ta, Mo or W, the gap in r²SCAN is typically 0 to 15% below the measured edge of absorption, by our tests."], "structure": {"cell": {"a": 12.247, "b": 7.465, "c": 7.182, "beta": 123.75}, "sites": [["Tl", "4c", 0.1342, 0, 0.3674], ["Ti", "2a", 0, 0.6143, 0], ["W", "2b", 0, 0.5747, 0.5], ["W", "4c", 0.2489, 0.3259, 0.0173], ["O", "4c", 0.0597, 0.6215, 0.3148], ["O", "4c", 0.1266, 0.4339, 0.055], ["O", "4c", 0.1272, 0.4196, 0.6877], ["O", "4c", 0.1278, 0.8021, 0.0597], ["O", "4c", 0.1301, 0.7874, 0.6862], ["O", "4c", 0.1824, 0.1059, 0.9407]], "relaxed_in": "r²SCAN", "starting_structure": "a guess, made by putting other elements into another crystal's structure, and relaxing or resizing it with learned potentials"}, "values": {"r²SCAN_gap_without_the_coupling_eV": 3.33, "r²SCAN_gap_with_the_coupling_eV": 3.24, "valence_top_at": "near k = (1.08, 0, −0.29)", "conduction_bottom_at": "near k = (0.58, 0, −0.63)", "valence_spin_splitting_meV": 2, "conduction_spin_splitting_meV": 140}, "ground_state": {"method": "r²SCAN", "program": "dft", "energy_above_hull_meV_per_atom": 0, "magnetic_order": "none"}, "notes_on_the_results": {"notes": ["Without the coupling, neither edge is a threefold level that lies clear of the other bands, so no split-off energy is given.", "Spins at the valence edge: the band's two branches lie 2.2 meV apart. The edge is a valley away from the k-points at which time reversal makes them meet, so it has no linear coefficient.", "Spins at the conduction edge: the band's two branches lie 136 meV apart, with their spins roughly along [3 0 2]. The edge is a valley away from the k-points at which time reversal makes them meet, so it has no linear coefficient. Of such points the band comes nearest to the edge at the zone-boundary point k = (1, 0, 0), 58 meV higher, near which its branches part by 2αk, with α of 0.42 eV Å roughly along [1 0 2], 0.11 along [2 0 −3], and 0.06 at right angles to both."]}, "run_times": {"this_property": ["r²SCAN+SOC single point with band energies (18 atoms, 36 k-points, with a search for the band edges over many further k-points): 1.8 min on 16 vCPUs (Intel Xeon)."]}}